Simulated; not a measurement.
{"film": "amorphous Ga–Zn oxide (Ga:Zn = 1:1)", "defect": "one N in place of an O", "series": "N atoms in place of O in amorphous Ga–Zn oxide (Ga:Zn = 1:1), from site to site", "method": "Plane-wave PAW DFT in our DFT code, at the one k-point (¼, ¼, ¼) and at the film's own fixed lattice. r²SCAN found the structures, with the middle of a smooth cutoff at 330 eV in the searches and then at 540 eV. HSE06, DD-PBE0 and HISS are single points at those structures, at 510 eV. DD-PBE0 has 1/ε∞ = 0.306 of exact exchange, by the film's calculated ε∞, and HISS is a double range-separated hybrid. An even number of electrons was relaxed without spin, and then tested for a lower magnetic state in r²SCAN, but not in the hybrids. \"HSE06, relaxed\" is no single point, but has each structure converged again in HSE06. At each charge DFT relaxed starting structures about the site. Where a first round of those gave a form of the wanted sort, with an even number of electrons, a learned potential proposed more. The lowest form of that sort was taken, which needn't be the lowest in the cell. Where hops were searched, it then settled, step by step, into any lower minimum that it reaches with its charge kept, either over less than 0.2 eV or, if that minimum is no hop away, by a way no higher than its lowest hop. The film wasn't annealed about it. At −1 it's the ion N³⁻ at the chosen O's site, or within 2.5 Å of it. At 0 that N has one hole, and at +1 it's bonded to a neighbouring O, wherever the two then lie. A lone N with two holes, or one that is bonded to several O, wasn't searched. A single hole counts as trapped if two atoms have at least 0.45 of its spin in r²SCAN, by Hirshfeld's moments. r²SCAN tends to spread a hole, and to distort the film too little about it. It may find none where a hybrid would, and the hybrids' single points may bind one too weakly. That, or a missed form, would make the correlation energy U too low. A formation energy has the Fermi level at the same method's conduction edge, counts N from ½N₂ and O from ½O₂ at rest, and has Kumagai and Oba's correction for a charge's images. A level (q/q′) is the Fermi level at which those charges' lowest forms tie. Unless they say otherwise, levels are counted from the same method's conduction edge in the perfect cell, with its atoms at rest, so a positive one is in the band. The valence edge is that cell's highest filled level, and a level under it means that the holes would rather be in the band. Two charges' forms may lie at different places, and what is calculated from both then includes the energy of that move. The edges are from a 2×2×2 mesh through Γ. Electrons that spread over more than a quarter of the atoms are the band's, and give no value. Atoms' charges and spins, lengths and harmonic wavenumbers are r²SCAN's, the last with all but the defect's own atoms held. A free energy adds the ideal gases, those atoms' modes and an O₂'s spin states, less the chosen O's three modes for each O of the film that those atoms include or replace, and no other change in the film's vibrations or edges. To see whether the glass itself had relaxed, each of r²SCAN's forms was undone and relaxed, which can miss a gain. A form one hop away wasn't, and may include one. It's the end of a hop that was recorded, and others may end lower. In, Ga and Zn count as bonded to O, F or N within 2.65, 2.35 and 2.5 Å, and to Cl within 0.35 more. Two anions are bonded within 2.1 Å, or 2.3 with Cl. A metal's count of O leaves out an added O₂. Its bond to O is broken or made if it passes that length by 0.15 Å on both sides. Coordinates are in Å from the middle of the defect's anions, or from the O that has most of a lone hole, as are a form's distances to the chosen site and to other forms. The film's change leaves out any atom that is added or taken out, with its bonds.", "film's_making": "The film is modelled by 8 cubic, periodic and stoichiometric cells of 162 atoms, with no surface and no hydrogen of their own. A learned potential cooled each from a melt, at 10 K/ps from 1,900 to 700 K, at no pressure. r²SCAN relaxed the cells to zero pressure, though a cube keeps a shear stress of about 1 GPa, and aged them: it put a vacancy (neutral, and +2) or a proton at each O, or a hydride beside each metal atom, relaxed, undid that and relaxed again, and kept any form that was over 0.04 eV lower with no O–O or metal–metal bond. A wider search can still find lower ones. A sputtered or ALD film isn't made so, and its structure may differ.", "known_errors": "At 30 sites of ten such defects in three compositions, r²SCAN's search was repeated with up to twice the starts and other random shakes. Of their 55 forms, 51 kept their energy within 0.05 eV. The other four differed by 0.3 to 0.5 eV (20 to 35% of r²SCAN's mean gap), two each way, so a search can miss a lower form. In cells four times as large, relaxed again in r²SCAN at the lower cutoff and with no new search, 55 formation energies moved by 0.13 eV, and 39 levels by 0.12 (root mean squares; both about 9% of that gap). Those of charged added O, of two holes and of two trapped electrons moved by up to 0.5. At the same structures, 16 r²SCAN levels differed in VASP by 0.04 eV, and 47 formation energies by 0.08 (root mean squares; 3 and 6% of that gap). From each method's conduction edge, 27 two-electron levels of added O, and of N, F or Cl in an O's place, lay on average 0.60 eV higher in r²SCAN than in the RPA with G₀W₀'s edge, and 0.42 higher in HSE06 (20 and 14% of G₀W₀'s gap). DD-PBE0's and HISS's differed from the RPA's by 2 and 4% of it (root mean squares).", "lab_check": "No energy or level of this defect in an amorphous film was compared with a measurement, so those and their trends with composition are unchecked. In crystals, the enthalpies of making Zn₃N₂, GaN and InN from their metals' oxides and N₂, with O₂ given off, were compared with measured ones, at 298 K and with r²SCAN's harmonic modes. HSE06's were 8% too low (0.39 eV for each N; a root mean square), which misses our bar of 0.2 eV, DD-PBE0's 8%, r²SCAN's 6% and HISS's 3%. HSE06's changes between metals were off by 22% of the measured changes, within our bar of 50%. In crystalline ZnO, the (0/−1) level's depth under the conduction edge was compared with a measured optical threshold. HSE06's was 45% too shallow (0.95 eV), which misses our bar of 0.3 eV, r²SCAN's 72%, DD-PBE0's 30% and HISS's 27%, though a threshold can overstate a level's depth. There HSE06 puts most of the neutral form's hole on N, as is observed. The level's change between oxides is unchecked. HSE06's gap of amorphous InGaZnO₄ is 21% under measured ones, and DD-PBE0's and HISS's are 8 to 9% over.", "cell": {"atoms": "Ga36 Zn36 O90", "side_Å": 12.7, "film's_density_g/cm³": 5.17}, "site": "cell 5, site 79 (Ga3), an O that was chosen at random, apart from its cell's others", "that_O_in_the_perfect_film": {"its_metals_(and_how_many_O_each_has)": "Ga at 1.88 Å (4 O), Ga at 1.88 Å (4 O), Ga at 1.97 Å (5 O)", "Bader_charge_e": -1.31, "electron's_potential_energy_over_the_mean_at_O_eV": -0.64, "atoms_within_3.5_Å_of_it_xyz": "O 0.00 0.00 0.00; Ga 0.77 -0.95 -1.42; Ga -1.86 0.20 0.14; Ga 0.97 1.70 0.22; O 0.73 2.07 -1.61; O 0.90 1.08 2.45; O -2.27 1.29 -1.30; O 2.54 -0.44 -1.41; Zn -0.82 1.40 -2.55; O 0.01 -0.46 -3.05; O -2.46 0.97 1.68; O 0.55 -2.76 -1.40; O 0.00 3.11 0.97; O -3.08 -1.13 -0.45; O 2.80 1.79 0.59"}, "cell's_gap_eV": {"r²SCAN": 1.92, "HSE06": 3.17, "DD-PBE0": 4.44, "HISS": 4.1, "HSE06, relaxed": 3.19}, "calculated_static_permittivity_in_the_correction": 10.8, "charges": [{"charge": "+1", "starting_structures": "33", "it_is": "N bonded to an O", "bonds": ["O–N at 1.570 Å"], "its_anions": [{"atom": "O", "its_metals_(and_how_many_O_each_has)": "Zn at 1.94 Å (4 O), Ga at 1.98 Å (4 O)", "Bader_charge_e": -0.88}, {"atom": "N", "its_metals_(and_how_many_O_each_has)": "Ga at 1.94 Å (4 O), Ga at 1.96 Å (3 O), Ga at 2.01 Å (3 O)", "Bader_charge_e": -0.97}], "from_the_chosen_site_Å": 1.03, "film's_change": {"furthest_move": "O by 1.14 Å", "move_over_0.5_Å": "1 O and 1 Ga", "bonds_broken": "2 Zn–O", "bonds_made": "1 Ga–O and 1 Zn–O"}, "atoms_within_3.5_Å_xyz": "O -0.59 0.31 -0.41; N 0.59 -0.31 0.41; Ga -1.12 -0.71 1.20; Ga 1.53 -1.43 -0.90; Ga 1.73 1.32 0.69; Zn 0.13 0.94 -2.10; O 1.63 1.68 -1.14; O 0.80 -0.94 -2.56; O -2.48 -1.62 0.21; O -1.87 0.55 2.30; O 0.86 2.75 1.50", "its_own_atoms'_wavenumbers_cm⁻¹": [764, 631, 562, 520, 261, 227], "formation_energy_eV": {"r²SCAN": 5.9, "HSE06": 6.12, "DD-PBE0": 6.68, "HISS": 6.69, "HSE06, relaxed": 6.12}, "of_which_the_images'_correction_in_r²SCAN_eV": 0.1, "to_add_for_a_free_energy_eV": {"against": "1 bar of N₂ and 0.2 bar of O₂", "100 °C": -0.08}}, {"charge": "0", "starting_structures": "7, of which 1 shared their charge with a band, or had no bond to hold it", "its_anions": [{"atom": "N", "its_metals_(and_how_many_O_each_has)": "Ga at 1.92 Å (3 O), Ga at 1.93 Å (3 O), Ga at 1.99 Å (3 O)", "Bader_charge_e": -1.17, "spin": 0.77}], "atoms_with_at_least_0.1_of_the_hole's_spin": [{"atom": "N", "its_metals_(and_how_many_O_each_has)": "Ga at 1.92 Å (3 O), Ga at 1.93 Å (3 O), Ga at 1.99 Å (3 O)", "Bader_charge_e": -1.17, "spin": 0.77, "is_the_defect's_own_atom": true}], "from_the_chosen_site_Å": 0.04, "film's_change": {"furthest_move": "O by 0.48 Å", "bonds_broken": "1 Zn–O", "bonds_made": "1 Zn–O"}, "atoms_within_3.5_Å_xyz": "N 0.00 0.00 0.00; Ga -1.90 0.16 0.24; Ga 0.80 -1.07 -1.39; Ga 1.00 1.70 0.23; O 0.76 2.02 -1.61; O -2.25 1.26 -1.23; O 0.92 1.08 2.54; Zn -0.81 1.34 -2.50; O 2.57 -0.50 -1.44; O -0.03 -0.55 -3.00; O -2.51 0.98 1.75; O 0.06 3.12 1.00; O 0.63 -2.88 -1.47; O -3.16 -1.13 -0.35; O 2.83 1.77 0.61", "formation_energy_eV": {"r²SCAN": 4.27, "HSE06": 4.37, "DD-PBE0": 4.37, "HISS": 4.42, "HSE06, relaxed": 4.37}}, {"charge": "−1", "starting_structures": "25", "it_is": "a nitride ion", "its_anions": [{"atom": "N", "its_metals_(and_how_many_O_each_has)": "Ga at 1.86 Å (3 O), Ga at 1.86 Å (3 O), Ga at 1.91 Å (3 O)", "Bader_charge_e": -1.6}], "from_the_chosen_site_Å": 0.16, "film's_change": {"furthest_move": "O by 0.58 Å", "move_over_0.5_Å": "1 O", "bonds_broken": "1 Zn–O", "bonds_made": "1 Zn–O"}, "atoms_within_3.5_Å_xyz": "N 0.00 0.00 0.00; Ga -1.84 0.23 0.08; Ga 0.66 -0.93 -1.47; Ga 0.89 1.69 0.05; O 0.69 2.14 -1.78; O 0.90 1.26 2.55; O 2.47 -0.42 -1.64; O -2.39 1.31 -1.40; Zn -0.89 1.41 -2.62; O -2.57 1.08 1.56; O -0.12 -0.46 -3.16; O 0.55 -2.77 -1.65; O 0.03 3.20 0.83; O 2.75 1.79 0.45; Zn 0.25 -0.37 3.36; O -3.21 -1.01 -0.47", "its_own_atoms'_wavenumbers_cm⁻¹": [735, 641, 374], "highest_filled_Kohn–Sham_level,_where_it's_over_the_valence_edge_and_lies_at_the_defect,_from_the_conduction_edge_eV": {"r²SCAN": -1.13, "HSE06": -2.1, "DD-PBE0": -3.3, "HISS": -2.91, "HSE06, relaxed": -2.1}, "formation_energy_eV": {"r²SCAN": 3.27, "HSE06": 2.99, "DD-PBE0": 2.5, "HISS": 2.78, "HSE06, relaxed": 2.97}, "of_which_the_images'_correction_in_r²SCAN_eV": 0.17, "to_add_for_a_free_energy_eV": {"against": "1 bar of N₂ and 0.2 bar of O₂", "100 °C": -0.05}}], "between_the_charges'_forms_in_r²SCAN_Å": {"+1 and 0": 1.0, "+1 and −1": 1.2, "0 and −1": 0.2}, "levels_from_the_conduction_edge_eV": {"(+1/−1)": {"r²SCAN": -1.32, "HSE06": -1.56, "DD-PBE0": -2.09, "HISS": -1.96, "HSE06, relaxed": -1.58}, "(+1/0)": {"r²SCAN": -1.63, "HSE06": -1.75, "DD-PBE0": -2.31, "HISS": -2.27, "HSE06, relaxed": -1.75}, "(0/−1)": {"r²SCAN": -1.01, "HSE06": -1.38, "DD-PBE0": -1.87, "HISS": -1.64, "HSE06, relaxed": -1.4}}, "those_levels_over_the_valence_edge_eV": {"(+1/−1)": {"r²SCAN": 0.6, "HSE06": 1.6, "DD-PBE0": 2.35, "HISS": 2.14, "HSE06, relaxed": 1.62}, "(+1/0)": {"r²SCAN": 0.29, "HSE06": 1.42, "DD-PBE0": 2.13, "HISS": 1.83, "HSE06, relaxed": 1.44}, "(0/−1)": {"r²SCAN": 0.91, "HSE06": 1.79, "DD-PBE0": 2.57, "HISS": 2.45, "HSE06, relaxed": 1.79}}, "correlation_energy_U,_the_second_electron's_level_less_the_first's_eV": {"r²SCAN": 0.62, "HSE06": 0.37, "DD-PBE0": 0.44, "HISS": 0.62, "HSE06, relaxed": 0.36}, "stablest_of_these_charges_at_the_conduction_edge,_before_any_hop": {"r²SCAN": "−1", "HSE06": "−1", "DD-PBE0": "−1", "HISS": "−1", "HSE06, relaxed": "−1"}, "those_methods_agree_on_it": true, "formation_energy_of_this_site's_bare_vacancy,_before_any_settling_elsewhere,_by_charge_eV": {"+2": {"r²SCAN": 4.99, "HSE06": 5.3, "DD-PBE0": 6.41, "HISS": 6.22, "HSE06, relaxed": 5.33}, "0": {"r²SCAN": 4.43, "HSE06": 4.28, "DD-PBE0": 4.41, "HISS": 4.74, "HSE06, relaxed": 4.28}}, "energy_of_filling_it_from_½N₂,_with_electrons_at_the_conduction_edge_eV": {"from charge 0 to −1": {"r²SCAN": -1.17, "HSE06": -1.29, "DD-PBE0": -1.9, "HISS": -1.96, "HSE06, relaxed": -1.31}, "from charge +2 to −1": {"r²SCAN": -1.73, "HSE06": -2.3, "DD-PBE0": -3.91, "HISS": -3.44, "HSE06, relaxed": -2.36}}, "note_on_the_runs": "A run of rough relaxations has up to four, with the time of all and the steps of the longest.", "run_times": ["rough r²SCAN relaxations of a search, in our DFT code, 27 runs (162 atoms): 54 to 803 s each on 4 vCPUs (AMD EPYC, Intel Xeon).", "relaxations with a learned potential, and not DFT, 2 runs (162 atoms): 5 to 6 s each on one shared H100.", "r²SCAN relaxation and single point, in our DFT code, 7 runs (162 atoms): 173 to 376 s each on 8 vCPUs (AMD EPYC, Intel Xeon).", "single points in HSE06, DD-PBE0, HISS, with the search for lower states, in our DFT code, 4 runs (162 atoms): 43 to 78 s each on one H100.", "HSE06 relaxation and single point, in our DFT code, 4 runs (162 atoms): 22 to 36 s each on one H100.", "r²SCAN force constants by finite differences, in our DFT code, 3 runs (162 atoms): 183 to 301 s each on 8 vCPUs (AMD EPYC).", "the molecule N₂ in each method, with its modes, in our DFT code (2 atoms): 127 s on 8 vCPUs (AMD EPYC).", "the molecule O₂ in each method, in our DFT code (2 atoms): 79 s on one H200.", "single points in r²SCAN, HSE06, DD-PBE0, HISS, with the search for lower states, in our DFT code (162 atoms): 117 s on one H100.", "single points in HSE06, with the search for lower states, in our DFT code (162 atoms): 39 s on one H100."]}